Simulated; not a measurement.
{"formula": "Nb3Ir", "space_group": "Pm-3n", "property": "sound speeds, the Debye temperature, and rough estimates of the thermal conductivity", "method": {"name": "Christoffel's equation for sound, starting from the crystal as relaxed in r²SCAN+D4", "program": "dft", "run_in": "r²SCAN+D4", "by_quantity": ["Debye temperature, longitudinal speed of sound, transverse speed of sound: r²SCAN+D4, from the elastic constants"], "in_general": "The elastic constants, from strained cells in the ground state's own method, give the speeds and the Debye temperature. Cahill's model gives the conductivity of a glass, and Slack's formula a rough one for the crystal, with no scattering calculated and the anharmonicity guessed from Poisson's ratio. In our test on 51 measured crystals, with r²SCAN's elastic constants, Slack's was typically off by a factor of 2.6, either way. The ground state's own program gives the stresses. Our own scripts fit the elastic constants to them, and apply the published formulas."}, "structure": {"cell": {"a": 5.139}, "sites": [["Nb", "6c", 0.25, 0, 0.5], ["Ir", "2a", 0, 0, 0]], "relaxed_in": "r²SCAN+D4", "starting_structure": "a measured one from the Crystallography Open Database"}, "values": {"longitudinal_sound_speed_of_a_polycrystal_in_km/s": 5.79, "shear_sound_speed_of_a_polycrystal_in_km/s": 3.12, "Debye_mean_of_the_sound_speeds_in_km/s": 3.45, "highest_sound_speed_in_any_direction_in_km/s": 6.29, "lowest_sound_speed_in_any_direction_in_km/s": 2.74, "acoustic_impedance_of_a_polycrystal_in_MRayl": 66.8, "Debye_temperature_from_the_elastic_constants_in_K": 400, "least_lattice_thermal_conductivity_at_300_K_by_Cahill's_model_in_W/(m_K)": 0.9, "lattice_thermal_conductivity_at_300_K_by_Slack's_formula_in_W/(m_K)": null}, "notes_on_the_results": {"notes": ["Sound, from the elastic constants by the DFT code's r²SCAN+D4: in a polycrystal 5.79 km/s lengthwise and 3.12 in shear, from a bulk modulus of 237 GPa, a shear modulus of 112 GPa and a density of 11.53 g/cm³. Its acoustic impedance is 66.8 MRayl.", "The three waves' speeds in km/s are 6.29, 2.74 and 2.74 along a. Over all directions they range from 2.74 to 6.29.", "Debye temperature: 400 K, from a mean speed of 3.45 km/s, which is over the single crystal's directions and weights the slowest waves most.", "Cahill's model gives 0.90 W/(m K) at 300 K for the conductivity that its lattice would have as a glass, which is roughly the least that it could have.", "In r²SCAN+D4 it is a metal, whose electrons carry and scatter heat, so Slack's estimate is left out.", "A scan of these strained cells with the program dftd4 found no sharp step in D4."]}, "run_times": {"this_calculation": ["r²SCAN+D4 relaxation in a fixed cell for the elastic constants, 3 runs (8 atoms, 13×13×13 k-mesh): from 5 s (1 step) to 52 s (4 steps) on 16 vCPUs (AMD EPYC), summing to 1.7 min.", "dftd4, D4 dispersion coefficients under strain (8 atoms): 1 s on 4 vCPUs (Intel Xeon).", "Together these used 28 vCPU-minutes."]}}